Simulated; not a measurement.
{"formula": "CoPt5Cu4", "space_group": "P4/mmm", "property": "magnetocrystalline anisotropy and orbital moments", "method": {"name": "r²SCAN with spin–orbit coupling, in the projected form, by second variation, summed by tetrahedra", "program": "dft", "known_error": "On 20 ferromagnetic metals in our tests, given their measured structures and orders, it had the measured easy direction for 16 and the anisotropy constant within a factor of two for 10, but another order can reverse its sign. r²SCAN has no unique form for spins that can tilt. On 60 random magnets with small cells, in the DFT code but with smearing, older PAW data and coarser k-meshes, the spin–orbit part in its multicollinear form, which we trust less, differed from the projected form's by a median of 21%, and had the other sign for 6. In the projected form, second variation came within 10% of self-consistent runs for 56 of the 58 of those that had both."}, "notes": ["These values belong to the calculated collinear order, which may well not be the real one, and another order would have others.", "The anisotropy field is 2K/M, the magnetic hardness is √(K/μ₀M²), and the bound on the energy product is for a coercivity as large as that field.", "With so heavy an element, second variation can be a third off a self-consistent result.", "The anisotropy is for 0 K, and includes the dipolar energy. We haven't tested the orbital moments against measurements.", "An element's sites are numbered as they come in the structure.", "The remaining notes are on the crystal's structure and ground state.", "r²SCAN puts the magnetic metals Cr, Fe and Co too low in energy beside many of their compounds, so one that has been made can seem unstable, most of all where that element is among its competing phases.", "r²SCAN can give a metal moments that are too large, or that the real one lacks, and can choose the wrong order."], "caution": "The crystal's structure or ground state is in some doubt; see the notes after the results.", "structure": {"cell": {"a": 2.738, "c": 17.947}, "sites": [["Co", "1a", 0, 0, 0], ["Pt", "1d", 0.5, 0.5, 0.5], ["Pt", "2h", 0.5, 0.5, 0.0991], ["Pt", "2h", 0.5, 0.5, 0.3001], ["Cu", "2g", 0, 0, 0.2008], ["Cu", "2g", 0, 0, 0.4001]], "relaxed_in": "r²SCAN", "starting_structure": "a calculated one from the Alexandria database"}, "values": {"anisotropy_constant_MJ_per_m3": 2.09, "anisotropy_energy_meV_per_magnetic_atom": 1.8, "easy_axis": "c", "direction_is_clear_of_the_k_point_error": true, "anisotropy_field_T": 21, "magnetic_hardness_parameter": 6.58, "bound_on_the_energy_product_kJ_per_m3": 12, "spin_magnetisation_T": 0.25, "orbital_moments_μB": {"spins along c": {"Co": 0.081, "Pt1": 0.002, "Pt2": 0.061, "Pt3": 0.005, "Cu1": -0.002}, "spins along a": {"Co": 0.04, "Pt1": 0.007, "Pt2": 0.072, "Pt3": 0.014, "Cu1": -0.007}}}, "ground_state": {"method": "r²SCAN", "program": "dft", "energy_above_hull_meV_per_atom": 18, "magnetic_order": "ferromagnetic", "kind_of_order_is_decided_in_this_method": false}, "notes_on_the_results": {"notes": ["Spin–orbit coupling is added to the collinear state by second variation. In r²SCAN the spin moments within atomic spheres are Co 2.26, Pt2 0.27, Pt3 0.03 μB.", "The easy axis is c. Spins at right angles to it, along a, cost 1.76 meV per magnetic atom more, so K = 2.09 MJ/m³, to within about 0.11 from the k-points and how they are summed.", "In meV per magnetic atom, the energy along a less that along c is made of +1.75 from spin–orbit coupling in second variation with smearing, +0.08 from removing the smearing and −0.07 from the dipolar fields between the atoms (without a sample's shape). Half the change in each element's spin–orbit energy is Co −0.10, Pt +1.04, Cu −0.02. That splits what two elements cause together equally between them, and would add up to the first part if second order were exact. Here the shares add up to +0.92, which is far from it, so they are at best a rough guide to which element causes the anisotropy.", "Orbital moments are means over a site's atoms, projected on orthogonalised (Löwdin) atomic orbitals, in second variation, and positive where parallel to the atom's spin.", "The dipolar part is summed over the spin density of the run without spin–orbit coupling. It leaves out each atom's field on itself, taking an atom to be all the points that lie nearest to it.", "In its projected form, r²SCAN sees the spin density only along the direction that is being tested, so a tilt of the spins away from that direction has no exchange field.", "The finest k-mesh has 10,800 points. The directions' energies are summed on it by tetrahedra, which have no smearing but converge more slowly with the k-mesh. The density, the spin and orbital moments and the elements' shares have a Gaussian smearing of 0.1 eV. The PAW data and the cutoff, of 627 eV, are the defaults of the DFT code.", "The remaining notes are on the crystal's structure and ground state.", "The magnetic order is undecided, since the lowest states are too close to rank with confidence."]}, "run_times": {"this_property": ["r²SCAN single point (10 atoms, 400 k-points, spin-polarised): 22 s on 8 vCPUs (Intel Xeon).", "NumPy and SciPy, dipolar sum over the spin density: 3 s on 8 vCPUs (Intel Xeon).", "r²SCAN single point with force-theorem magnetic anisotropy, continued from the converged state, 2 runs (10 atoms, 400 k-points, spin-polarised): 2.9 min (3,200-point k-mesh for the non-self-consistent bands) and 5.9 min (10,800-point k-mesh for the non-self-consistent bands) on 8 vCPUs (Intel Xeon).", "Together these used 74 vCPU-minutes."]}}